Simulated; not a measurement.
{"formula": "SeS", "space_group": "P1", "property": "surface energy and band edges", "of": {"face": "(0 0 1)", "terminations": ["half a plane of Se, with Se at 1.68 Å, S at 3.24 Å and Se at 4.82 Å beneath it as cut", "half a plane of Se, with S at 1.59 Å, S at 3.02 Å, Se at 4.61 Å and S at 6.19 Å beneath it as cut"]}, "method": {"name": "r²SCAN+rVV10 on a slab, with HSE06 for the band edges that are marked so", "program": "dft", "known_error": "In our tests on ten faces, ionisation energies were on average 0.4 eV off in HSE06 and 0.8 in r²SCAN, and up to 1.1 and 1.7 too low (MgO), and seven faces' affinities 0.3 and 0.4 eV off on average, and up to 0.9 and 1.2; the surface energy is untested."}, "notes": ["Layers, chains or molecules can stay where the learned potential left them, with forces under the limit, so the outer atoms' moves are unsure.", "The cut leaves half of one plane on each side, and a face that ends in a whole plane can have very different values.", "The cut breaks 3.1 Se–S (2.25 Å) and 3.1 Se–Se (2.38 Å) bonds per nm², for the two new faces together.", "The slab's two sides differ, so its energy and stress are their means, and any pair of numbers is in the order of the terminations.", "The slab is bare and stoichiometric. A learned potential (PET-OMat) chose its cut and starting positions, from which r²SCAN+rVV10 relaxed it, with its middle held. A reconstruction may have been missed.", "The remaining notes are on the crystal's structure and ground state.", "The gap in r²SCAN+rVV10 is typically 20 to 30% too narrow, by our tests."], "caution": "Some of these results are doubtful; see the notes after them.", "values": {"mean_surface_energy_J_per_m2": 0.3, "ionisation_energy_eV": [5.35, 5.32], "electron_affinity_eV": [3.75, 3.72], "ionisation_energy_hse06_eV": [5.61, 5.6], "electron_affinity_hse06_eV": [3.39, 3.38], "mean_tensile_surface_stress_averaged_over_directions_N_per_m": -0.1, "outer_atoms_move_out_from_slab_middle_A": [{"Se": -0.49}, {"Se": -0.42}]}, "structure": {"cell": {"a": 4.273, "b": 4.34, "c": 9.434, "alpha": 89.98, "beta": 90.27, "gamma": 118.15}, "sites": [["Se", "1a", 0, 0, 0], ["Se", "1a", 0.0042, 0.0058, 0.5108], ["Se", "1a", 0.7728, 0.2282, 0.1783], ["S", "1a", 0.5772, 0.8123, 0.8314], ["S", "1a", 0.5829, 0.811, 0.3437], ["S", "1a", 0.7697, 0.1977, 0.6795]], "relaxed_in": "r²SCAN+rVV10", "starting_structure": "a guess, made by putting other elements into another crystal's structure, and relaxing or resizing it with learned potentials", "slab": {"atoms": 36, "thickness_A": 28.3, "surface_cell": {"a": 4.43, "b": 7.39, "gamma": 89.0}}}, "ground_state": {"method": "r²SCAN+rVV10", "program": "dft", "energy_above_hull_meV_per_atom": 42, "magnetic_order": "none"}, "notes_on_the_results": {"notes": ["Relaxing forms new Se–S bonds of 2.19 Å in place of severed ones.", "It moves Se atoms by up to 1.1 Å, so the values are of a face that has rearranged, and may no longer end as it was cut.", "Another cut of this face gives 0.28 J/m², as the mean of its two sides."]}, "run_times": {"this_property": ["The learned potential PET-OMat, first guess at the structure, which DFT may not use (6 atoms): 17 s on 4 vCPUs (AMD EPYC).", "The learned potential PET-OMat, screening and relaxations of candidate slabs, 6 runs (at most 128 atoms): from 52 s (1 face) to 5.9 min (14 faces) on 16 vCPUs, summing to 13 min.", "r²SCAN+rVV10 single point, 22 runs: from 7 s (12 atoms, 120 k-points) to 3.8 min (84 atoms, 42 k-points, cell with vacuum) on 16 vCPUs (AMD EPYC), summing to 18 min.", "r²SCAN+rVV10 single point, 8 runs: from 8 s (6 atoms, 105 k-points) to 20 s (24 atoms, 6 k-points, cell with vacuum) on 4 vCPUs (AMD EPYC), summing to 1.9 min.", "r²SCAN+rVV10 relaxation in a fixed cell, 8 runs (cell with vacuum): from 25 s (24 atoms, 12 k-points, 8 steps) to 3.8 min (84 atoms, 9 k-points, 8 steps) on 16 vCPUs (AMD EPYC), summing to 11 min.", "r²SCAN+rVV10 single point with band energies, 4 runs (cell with vacuum): from 49 s (36 atoms, 15 k-points, bands at 35 k-points) to 6.0 min (84 atoms, 12 k-points, bands at 17 k-points) on 16 vCPUs (AMD EPYC), summing to 10 min.", "r²SCAN+rVV10 single point with band energies, 2 runs (6 atoms, bands at 1 k-point): 6 s (50 k-points) and 7 s (72 k-points) on 4 vCPUs (AMD EPYC).", "HSE06 single point with band energies (6 atoms, 72 k-points, bands at 5 k-points): 27 s on 16 vCPUs (AMD EPYC).", "HSE06 single point, 4 runs (cell with vacuum): from 33 s (24 atoms, 6 k-points) to 2.3 min (60 atoms, 4 k-points) on 16 vCPUs (AMD EPYC), summing to 5.3 min.", "Together these used 16 vCPU-hours.", "These runs were for 7 cuts of its faces together."]}}